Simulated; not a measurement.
{"formula": "Ba3Pd7Ga2", "space_group": "R-3m", "property": "relaxed structure and formation energy", "method": {"name": "r²SCAN", "program": "dft", "known_error": "On alloys and other crystals with few anions or none in our tests, it missed measured formation enthalpies by 0.05 eV per atom and volumes by 1.5% on average. Its competing phases and elements may have used any of our builds. Put on one zero, their energies agreed within 0.13 meV per atom in nine of ten, but about one magnetic run in fifty ended in another state."}, "notes": ["The hull is built from a list of measured and predicted phases of these elements, in the same method. Most of those were relaxed by a learned potential and then loosely by DFT, which in a few left the potential's cell as it was.", "In our tests the cohesive energies of 22 transition metals missed by 0.4 eV per atom on average, and a compound carries its elements' errors in proportion.", "The states at the Fermi level are averaged over about 0.1 eV.", "A label such as Ba1 counts that element's sites, in the structure's order.", "The formation energy is relative to bcc Ba, fcc Pd (ferromagnetic in r²SCAN, unlike the real metal; the moments lower that metal by about 10 meV per Pd atom) and α-Ga.", "Our list of phases has no other structure of this formula, so none was compared."], "structure": {"cell": {"a": 5.773, "c": 25.763}, "sites": [["Ba", "3a", 0, 0, 0], ["Ba", "6c", 0, 0, 0.1408], ["Pd", "3b", 0, 0, 0.5], ["Pd", "18h", 0.1638, 0.8362, 0.4079], ["Ga", "6c", 0, 0, 0.3312]], "relaxed_in": "r²SCAN", "before_relaxation": {"source": "a guess, made by putting other elements into a structure that a learned potential had relaxed, and scaling its cell", "space_group": "R-3m", "cell": {"a": 5.959, "c": 24.834}, "sites": [["Ba", "3a", 0, 0, 0], ["Ba", "6c", 0, 0, 0.1447], ["Pd", "3b", 0, 0, 0.5], ["Pd", "18h", 0.1642, 0.8358, 0.3941], ["Ga", "6c", 0, 0, 0.3306]]}}, "values": {"formation_energy_eV_per_atom": -0.696, "energy_above_hull_meV_per_atom": 16, "cohesive_energy_eV_per_atom": 4.07, "band_gap_eV": 0.0, "states_at_fermi_level_per_eV_per_atom": 0.32, "unenhanced_sommerfeld_coefficient_mJ_per_K2_per_mol_of_atoms": 0.76, "density_g_per_cm3": 8.69, "volume_Å3_per_atom": 20.65, "magnetic_order": "none", "dimensions_of_bonding": 3, "is_polar": false, "nearest_neighbours_Å": {"Pd–Ga": 2.52, "Pd–Pd": 2.84, "Ba–Ga": 3.33, "Ba–Pd": 3.35}, "neighbours": {"Ba1": "6 Ga at 3.33 Å, 12 Pd at 3.47 Å and 2 Ba at 3.63 Å", "Ba2": "12 Pd (6 at 3.35, 3 at 3.40 and 3 at 3.48 Å) and 4 Ba (3 at 3.59 and 1 at 3.63 Å)", "Pd1": "6 Pd at 2.88 Å and 6 Ba at 3.40 Å [icosahedron]", "Pd2": "2 Ga at 2.52 and 2.57 Å (82° apart), 5 Pd (2 at 2.84, 1 at 2.88 and 2 at 2.94 Å) and 5 Ba (2 at 3.35, 2 at 3.47 and 1 at 3.48 Å)", "Ga": "6 Pd (3 at 2.52 and 3 at 2.57 Å), 3 Ba at 3.33 Å and 3 Ga at 3.33 Å"}, "lowest_mixture_of_other_formulas": [{"formula": "BaPd2", "space_group": "Fd-3m", "share_of_atoms": 0.5, "formation_energy_eV_per_atom": -0.648, "structure_is_from": "the Materials Project"}, {"formula": "BaPd3Ga2", "space_group": "Imma", "share_of_atoms": 0.5, "formation_energy_eV_per_atom": -0.776, "structure_is_from": "our own calculations"}], "energy_above_that_mixture_meV_per_atom": 16}, "notes_on_the_results": {"notes": ["DFT reaches this structure both by itself and after a learned potential has taken the relaxation's first steps. No distortion of lower symmetry was looked for, except any that an order of spins or orbitals brings, so the crystal may be unstable against one.", "No lower state came from starting with parallel spins."]}, "run_times": {"relaxation_and_ground_state": ["The learned potential PET-MAD, first guess at the structure, which DFT may not use (12 atoms): 12 s on 4 vCPUs (AMD EPYC).", "r²SCAN single point, 6 runs (12 atoms): from 12 s (196 k-points, light settings) to 31 s (392 k-points) on 4 vCPUs (Intel Xeon), summing to 1.9 min.", "r²SCAN relaxation, 2 runs (12 atoms): 7 s (196 k-points, 5 steps) and 15 s (108 k-points, 6 steps) on 16 vCPUs.", "r²SCAN single point with band energies (12 atoms, 196 k-points, bands at 98 k-points): 21 s on 16 vCPUs (Intel Xeon).", "Together these used 20 vCPU-minutes."]}}